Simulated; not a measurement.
{"formula": "AcScRuO6", "space_group": "P312", "property": "relaxed structure and formation energy", "method": {"name": "r²SCAN", "program": "dft", "known_error": "On oxides and halides in our tests, it missed measured formation enthalpies by 0.07 eV per atom and volumes by 1% on average."}, "notes": ["A learned potential took the relaxation's first steps, and DFT finished it. No distortion of lower symmetry was looked for, except any that an order of spins or orbitals brings, so the crystal may be unstable against one.", "The values with spin–orbit coupling rest on a further run, with no atom moved and the spins started along c. All the others leave it out.", "The hull is built from a list of measured and predicted phases of these elements, in the same method. Most of those were relaxed by a learned potential and then loosely by DFT, which in a few left the potential's cell as it was.", "In our tests the cohesive energies of 22 transition metals missed by 0.4 eV per atom on average, and a compound carries its elements' errors in proportion.", "The states at the Fermi level are averaged over about 0.1 eV.", "Our list of phases has no other structure of this formula, so none was compared.", "Actinium has no stable isotope, so this crystal is radioactive.", "Without a U, r²SCAN can turn an insulating oxide or halide with moments into a metal.", "The magnetic orders were compared without spin–orbit coupling, which is strong on Ru, and can change which is lowest.", "r²SCAN can give a metal moments that are too large, or that the real one lacks, and can choose the wrong order."], "caution": "Some of these results are doubtful; see the notes after them.", "structure": {"cell": {"a": 5.303, "c": 5.307}, "sites": [["Sc", "1a", 0, 0, 0], ["Ac", "1d", "1/3", "2/3", 0.5], ["Ru", "1e", "2/3", "1/3", 0], ["O", "6l", 0.3575, 0.0515, 0.7935]], "relaxed_in": "r²SCAN", "before_relaxation": {"source": "a calculated one from the Alexandria database", "space_group": "P312", "cell": {"a": 5.349, "c": 5.345}, "sites": [["Sc", "1a", 0, 0, 0], ["Ac", "1d", "1/3", "2/3", 0.5], ["Ru", "1e", "2/3", "1/3", 0], ["O", "6l", 0.3558, 0.0476, 0.7927]]}}, "values": {"formation_energy_eV_per_atom": -2.525, "energy_above_hull_meV_per_atom": 55, "cohesive_energy_eV_per_atom": 5.96, "band_gap_eV": 0.0, "states_at_fermi_level_per_eV_per_atom": 0.5, "unenhanced_sommerfeld_coefficient_mJ_per_K2_per_mol_of_atoms": 1.18, "density_g_per_cm3": 6.03, "volume_Å3_per_atom": 14.36, "magnetic_order": "ferromagnetic", "kind_of_order_is_decided_in_this_method": true, "net_moment_μB_per_formula_unit": 2.0, "formation_energy_with_spin_orbit_eV_per_atom": -2.525, "band_gap_with_spin_orbit_eV": 0.0, "states_at_fermi_level_with_spin_orbit_per_eV_per_atom": 0.51, "dimensions_of_bonding": 3, "is_polar": false, "nearest_neighbours_Å": {"Ru–O": 1.92, "Sc–O": 2.09, "Ac–O": 2.52}, "neighbours": {"Sc": "6 O at 2.09 Å [ScO₆ octahedron, angles 76 to 95°]", "Ac": "6 O at 2.52 Å [AcO₆ octahedron, angles 86 to 98°]", "Ru": "6 O at 1.92 Å [RuO₆ octahedron, angles 84 to 95°]", "O": "1 Ru at 1.92 Å, 1 Sc at 2.09 Å (Ru–O–Sc 100°) and 1 Ac at 2.52 Å"}, "shortest_distances_of_other_pairs_Å": {"Sc–Ru": 3.06}, "lowest_mixture_of_other_formulas": [{"formula": "Ac3Ru2O10", "space_group": "C2/m", "share_of_atoms": 0.333, "formation_energy_eV_per_atom": -2.457, "structure_is_by_analogy": true}, {"formula": "Ac4Ru6O19", "space_group": "I23", "share_of_atoms": 0.322, "formation_energy_eV_per_atom": -2.134, "structure_is_by_analogy": true}, {"formula": "Sc2O3", "space_group": "Ia-3", "share_of_atoms": 0.278, "formation_energy_eV_per_atom": -3.857, "structure_is_from": "the Materials Project"}, {"formula": "O2", "space_group": "C2/m", "share_of_atoms": 0.067, "formation_energy_eV_per_atom": -0.028, "structure_is_from": "the Materials Project"}], "energy_above_that_mixture_meV_per_atom": 55}, "notes_on_the_results": {"notes": ["Through its 6 O, Sc shares edges with 3 Ru, and corners with 6 Ac. Through its 6 O, Ac shares corners with 6 Sc and 6 Ru. Through its 6 O, Ru shares edges with 3 Sc, and corners with 6 Ac.", "The formation energy is relative to hcp Sc (ferromagnetic in r²SCAN, unlike the real metal; the moments lower that metal by about 40 meV per Sc atom), fcc Ac, hcp Ru and O₂ molecules.", "The Ru ions lie on a symmetry axis and, by a rough count from the net moment, may have their d level partly filled. Uniform strains that split it led to no clearly lower state, but no run started from a Jahn–Teller distortion that alternates from ion to ion. So r²SCAN could have missed a gap that needs such a distortion, or an order of the orbitals or charges."]}, "run_times": {"relaxation_and_ground_state": ["The learned potential PET-MAD, first guess at the structure, which DFT may not use (9 atoms): 17 s on 4 vCPUs (AMD EPYC).", "r²SCAN single point, 8 runs: from 11 s (9 atoms, 150 k-points, light settings) to 71 s (9 atoms, 5×5×5 k-mesh, spin-polarised, light settings) on 4 vCPUs (Intel Xeon), summing to 6.8 min.", "r²SCAN single point, 8 runs (spin-polarised): from 22 s (18 atoms, 96 k-points, light settings) to 17 min (36 atoms, 384 k-points) on 16 vCPUs (Intel Xeon), summing to 31 min.", "r²SCAN relaxation, 4 runs (spin-polarised): from 74 s (9 atoms, 7×7×7 k-mesh, 6 steps) to 12 min (36 atoms, 72 k-points, 7 steps) on 16 vCPUs (Intel Xeon), summing to 30 min.", "r²SCAN single point with band energies, 2 runs (9 atoms, 1,536 k-points, spin-polarised): 74 s (bands at 3 k-points) and 90 s (bands at 249 k-points) on 16 vCPUs (Intel Xeon).", "r²SCAN single point with density of states (9 atoms, 6×6×6 k-mesh, 12×12×12 k-mesh for the density of states, spin-polarised): 25 s on 16 vCPUs (Intel Xeon).", "r²SCAN+SOC single point with density of states (9 atoms, 6×6×6 k-mesh, 12×12×12 k-mesh for the density of states): 2.0 min on 16 vCPUs (Intel Xeon).", "Together these used 18 vCPU-hours."]}}